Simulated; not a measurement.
{"formula": "Na3Li3V2F12", "space_group": "R-3c", "property": "electric field gradients and quadrupole couplings", "method": {"name": "r²SCAN+U (U = 1 eV on V)", "program": "dft", "known_error": "In our tests on 74 crystals, none a known magnet or with a U, 83 quadrupole couplings lay typically 10% from the measured ones, but small ones can be far off, and in four salts with nearly degenerate d orbitals Fe's Mössbauer splittings were mostly 1.6 to 3 times too large."}, "notes": ["The gradients are for atoms at rest. Vzz is the tensor's principal value of largest size. A coupling is the size of eQVzz/h, for the isotope's tabulated quadrupole moment Q (Stone, IAEA, INDC(NDS)-0833, 2021). A site's number counts its element's sites in the structure's order.", "The remaining notes are on the crystal's structure and ground state.", "In our tests on five chlorides and bromides, the gap in r²SCAN with a U was up to 1.5 eV too narrow. We have tested no fluoride, whose gap may be several eV too narrow.", "r²SCAN+U can choose the wrong magnetic order, or give one to a crystal that really has none.", "With a U, an order of the d orbitals can distort a crystal far more than it really does."], "caution": "Some of these results are doubtful; see the notes after them.", "structure": {"cell": {"a": 17.412, "c": 10.673}, "sites": [["Na", "18e", 0.1249, 0, 0.25], ["Na", "18e", 0.6238, 0, 0.25], ["Li", "36f", 0.0418, 0.2083, 0.5835], ["V", "6b", 0, 0, 0], ["V", "18d", 0.5, 0, 0], ["F", "36f", 0.0049, 0.0908, 0.6113], ["F", "36f", 0.0421, 0.2811, 0.8773], ["F", "36f", 0.0624, 0.2411, 0.4178], ["F", "36f", 0.0712, 0.5251, 0.8485]], "relaxed_in": "r²SCAN+U (U = 1 eV on V)", "starting_structure": "a calculated one from the Materials Project"}, "values": {"sites": {"Na1": {"Vzz_1e21_V_per_m2": -0.39, "asymmetry": 0.87, "isotope": "23Na", "quadrupole_coupling_size_MHz": 0.987, "highest_NQR_line_MHz": 0.553}, "Na2": {"Vzz_1e21_V_per_m2": -0.37, "asymmetry": 0.86, "isotope": "23Na", "quadrupole_coupling_size_MHz": 0.933, "highest_NQR_line_MHz": 0.521}, "Li": {"Vzz_1e21_V_per_m2": -0.033, "asymmetry": 0.29, "isotope": "7Li", "quadrupole_coupling_size_MHz": 0.031, "highest_NQR_line_MHz": 0.016}, "V1": {"Vzz_1e21_V_per_m2": 8.78, "asymmetry": 0.35, "isotope": "51V", "quadrupole_coupling_size_MHz": 11.0, "highest_NQR_line_MHz": 2.34}, "V2": {"Vzz_1e21_V_per_m2": 8.74, "asymmetry": 0.38, "isotope": "51V", "quadrupole_coupling_size_MHz": 11.0, "highest_NQR_line_MHz": 2.32}, "F1": {"Vzz_1e21_V_per_m2": 5.53, "asymmetry": 0.37}, "F2": {"Vzz_1e21_V_per_m2": 5.55, "asymmetry": 0.37}, "F3": {"Vzz_1e21_V_per_m2": 5.42, "asymmetry": 0.31}, "F4": {"Vzz_1e21_V_per_m2": 5.55, "asymmetry": 0.36}}}, "ground_state": {"method": "r²SCAN+U", "program": "dft", "energy_above_hull_meV_per_atom": 0, "magnetic_order": "ferromagnetic", "kind_of_order_is_decided_in_this_method": false}, "notes_on_the_results": {"notes": ["The gradients are those of the magnetic state, whose order, uneven filling of the orbitals or slight distortion can give a site a gradient or an asymmetry that the structure's symmetry forbids. Where it makes a site's atoms differ, the largest is given. Vzz runs from −0.37 to −0.33 at Na2. An NQR line leaves out the hyperfine field of that order, which would split it.", "Where the asymmetry is near 1, Vzz's sign and axis say little.", "The remaining notes are on the crystal's structure and ground state.", "The crystal's structure is within 0.1 Å of space group Ia-3d.", "The crystal's relaxation began in space group Ia-3d with 80 atoms in the primitive cell, and didn't keep that symmetry.", "The magnetic order is undecided, since the lowest states are too close to rank with confidence.", "The electrons with a U may settle in several states, and this is the lowest that a search found in this cell."]}, "run_times": {"this_property": ["r²SCAN+U single point with electric field gradients (80 atoms, 48 k-points, spin-polarised): 9.5 min on 16 vCPUs (Intel Xeon)."]}}